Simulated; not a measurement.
{"formula": "BaGaF5", "space_group": "C2/c", "property": "band gap", "method": {"name": "HSE06, without phonons or spin–orbit coupling, but for the values that name the coupling", "program": "dft"}, "caution": "The crystal's structure or ground state is in some doubt; see the notes after the results.", "structure": {"cell": {"a": 9.609, "b": 6.999, "c": 7.968, "beta": 114.62}, "sites": [["Ba", "4e", 0, 0.4522, 0.25], ["Ga", "4a", 0, 0, 0], ["F", "4e", 0, 0.0543, 0.25], ["F", "8f", 0.0187, 0.2666, 0.9753], ["F", "8f", 0.2084, 0.0256, 0.6073]], "relaxed_in": "r²SCAN", "starting_structure": "a guess, made by putting other elements into a structure that a learned potential had relaxed, and scaling its cell"}, "values": {"band_gap_eV": 8.32, "gap_type": "direct", "valence_top_at": "Γ", "conduction_bottom_at": "Γ", "least_direct_gap_eV": 8.32, "band_gap_with_spin_orbit_eV": 8.31}, "ground_state": {"method": "r²SCAN", "program": "dft", "energy_above_hull_meV_per_atom": 82, "band_gap_eV": 6.88, "magnetic_order": "none"}, "notes_on_the_results": {"notes": ["The gap with spin–orbit coupling is HSE06's, less the 0.01 eV that the coupling takes from the gap in r²SCAN on this structure.", "The remaining notes are on the crystal's structure and ground state.", "Started from a learned potential's guess instead, DFT relaxes the crystal into another form, with space group C2/c and 14.34 Å³ per atom, which is 4 meV per atom lower.", "The crystal lies 82 meV per atom above another structure of this formula, a measured one (COD 1529817) in space group P2_12_12_1."], "on_the_method": {"known_error": "In our tests on 19 halides to which it gave over 6 eV, HSE06 was 2 eV narrower than the measured gap on average."}}, "run_times": {"this_property": ["HSE06 single point with band energies (14 atoms, 30 k-points, bands at 5 k-points): 20 s on 16 vCPUs (Intel Xeon).", "r²SCAN+SOC single point with band energies (14 atoms, 45 k-points, with a search for the band edges over many further k-points): 14 s on 16 vCPUs (AMD EPYC).", "Together these used 9.1 vCPU-minutes.", "Of these, the runs added for a study of the band edges with spin–orbit coupling (methods run: r²SCAN+SOC) used 3.7 vCPU-minutes.", "A calculation may also rest on runs that weren't added for it."]}}